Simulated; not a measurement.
{"formula": "CdAlSbTe", "space_group": "R3m", "property": "point defect", "of": {"defect": "C on Sb's site"}, "method": {"name": "DD-RSH-CAM supercell at one k-point, with the atoms held where r²SCAN+rVV10 left them after a search in PBEsol, and corrected for its size", "program": "VASP 6.6.1, with our DFT code for the band gap and the permittivities, and pydefect 0.10.1 for the correction", "known_error": "Four deep acceptors' levels were 0.4 to 1.2 eV deeper than measured."}, "notes": ["Charges from +1 to −1 were calculated, in a supercell of 48 atoms whose images lie 11.8 Å apart. There, at one mean-value k-point, away from Γ, VASP relaxed eight defect structures with PBEsol, and then, with r²SCAN+rVV10, the best at each charge that the defect held. A relaxation stops, often at its first step in the second functional, once it is predicted to gain under 4 meV more in the first or 8 meV in the second, and that gain is counted. One that runs out of steps may have up to 50 meV left. The size correction (after Kumagai and Oba) uses a static permittivity of 11.0 to 11.6 by axis.", "Only the nearest neighbours are listed, so longer bonds may be left out.", "A shallow level's depth isn't the hybrid's own, since the model takes its mass and permittivity from the study in r²SCAN.", "The remaining notes are on the crystal's structure and ground state.", "The gap in r²SCAN+rVV10 is typically 20 to 30% too narrow, by our tests.", "With spin–orbit coupling a gap in r²SCAN+rVV10 is usually too narrow, so it needn't be nearer the real one than the gap without."], "caution": "Some of these results are doubtful; see the notes after them.", "structure": {"cell": {"a": 4.44, "c": 22.177}, "sites": [["Cd", "3a", 0, 0, 0], ["Al", "3a", 0, 0, 0.4946], ["Sb", "3a", 0, 0, 0.1249], ["Te", "3a", 0, 0, 0.614]], "relaxed_in": "r²SCAN+rVV10", "starting_structure": "a calculated one from the Materials Project"}, "values": {"host_band_gap_eV": 1.97, "stable_charges": [0, -1], "transition_levels": [{"charges": "0/-1", "above_valence_band_eV": 0.05, "below_conduction_band_eV": 1.92, "kind": "shallow acceptor"}]}, "ground_state": {"method": "r²SCAN+rVV10", "program": "our DFT code", "energy_above_hull_meV_per_atom": 15, "magnetic_order": "none"}, "notes_on_the_results": {"notes": ["VASP then ran DD-RSH-CAM on two of the defect's structures and on the perfect cell, with the atoms held. Those are the states that were stable in r²SCAN or might become so, and the hybrid hasn't tested any other charge. The valence-band top is the perfect cell's highest level, moved by r²SCAN's step from its k-point to the true top, and the gap of 2.0 eV is DD-RSH-CAM's by our DFT code. These values leave out spin–orbit coupling, which narrows the ground state's gap by 0.23 eV. DD-RSH-CAM's share of exact exchange falls from 100% at short range to 11% at long range, which is the inverse of the crystal's electronic permittivity, and is half way between at 0.4 Å.", "As the Fermi level rises through the gap, the defect's charge goes from 0 to −1. (0/−1) is shallow: no deeper state of its hole was found, and a hydrogen-like model with a calculated band mass of 0.45 free-electron masses binds it by roughly 0.049 eV. No positive state was found to be stable in the gap.", "Counting from the valence-band top, the study from r²SCAN+rVV10's energies, in HSE06's gap of 1.8 eV, has (0/−1) shallow, about 0.049 eV from the valence-band top by a hydrogen-like model.", "At a charge of −1, it has 3 Al at 2.03 Å and 1 Cd at 2.28 Å, where Sb had 3 Al at 2.69 Å and 1 Cd at 2.77 Å.", "In DD-RSH-CAM some of the charge is in a band at a charge of 0, so that state is left out.", "These further numbers aren't settled. A state at a charge of 0 isn't counted, since some of the charge is in a band. If it is counted, then by DD-RSH-CAM's own states, at 0 and −1, (0/−1) lies 0.21 eV above the valence-band top. The energy of so spread a hole depends on the cell. At its one k-point, the perfect crystal's highest filled level lies 0.18 eV below the valence-band top, and the hole gains up to 0.18 eV by exchange with itself."]}, "run_times": {"this_property": ["Our DFT code, r²SCAN DFPT permittivity and Born charges with their ground state (4 atoms, 196 k-points, 784-point k-mesh for the density and further k-points of its own for the field's response): 1.9 min on 4 vCPUs (Intel Xeon 6975P-C).", "Our DFT code, RPA@r²SCAN dielectric matrix at one q-point with its ground state (4 atoms, 4 k-points, 1,133 empty bands, 150 eV screening cutoff): 6 s on 16 vCPUs (AMD EPYC).", "Our DFT code, DD-RSH-CAM single point (4 atoms, 108 k-points): 30 s on 16 vCPUs (Intel Xeon).", "Our DFT code, r²SCAN single point, 2 runs (4 atoms): 2 s (75 k-points) and 7 s (338 k-points) on 4 vCPUs.", "Our DFT code, r²SCAN single point with band energies, 3 runs (4 atoms): from 3 s (75 k-points, bands at 3 k-points) to 14 s (196 k-points, bands at 4 k-points) on 4 vCPUs (AMD EPYC), summing to 23 s.", "Our DFT code, HSE06 single point with band energies (4 atoms, 75 k-points, bands at 1 k-point): 25 s on 16 vCPUs (AMD EPYC).", "Our DFT code, r²SCAN DFPT Γ-point phonons, permittivity and Born charges with their ground state (4 atoms, 108 k-points, 432-point k-mesh for the density and further k-points of its own for the field's response): 3.5 min on 4 vCPUs (Intel Xeon).", "pydefect, finite-size charge corrections, 8 runs: 2 to 3 s each on 4 vCPUs, summing to 18 s.", "Its runs, timed or not, include those on the perfect crystal, and the semilocal search for the defect's structures."]}}